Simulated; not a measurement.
{"formula": "CeUBr2Cl4", "space_group": "Pm", "property": "altermagnetism and spin splitting", "method": {"name": "r²SCAN+U (U = 1 eV on Ce and 1 eV on uranium)", "program": "dft", "known_error": "Its classing of a given order agreed with a second analysis for all 137 antiferromagnets in our tests, so it is as sure as the calculated order and structure."}, "notes": ["These values belong to the calculated collinear order, which may well not be the real one, and another order would have others.", "The values leave out spin–orbit coupling.", "The remaining notes are on the crystal's structure and ground state.", "The moments on uranium are the spins alone, without the orbital moment, which opposes the spin and is usually as large or larger. The real moments on uranium, and their order, may be quite different, or they may vanish.", "In our tests on UO₂, CeO₂ and CeF₃, the gap in r²SCAN+U was about 1 to 3 eV too narrow (against the measured gaps in Chen and Kaltsoyannis, J. Phys. Chem. C 126, 11426, 2022; Lukens et al., Chemical Science, 2023; and Itoh et al., Journal of Luminescence, 2009).", "With spin–orbit coupling a gap in r²SCAN+U is usually too narrow, so it needn't be nearer the real one than the gap without.", "r²SCAN+U can choose the wrong magnetic order, or give one to a crystal that really has none."], "caution": "The crystal's structure or ground state is in some doubt; see the notes after the results.", "structure": {"cell": {"a": 7.446, "b": 4.367, "c": 7.7, "beta": 117.05}, "sites": [["Ce", "1a", 0, 0, 0], ["U", "1b", 0.344, 0.5, 0.6736], ["Br", "1a", 0.3863, 0, 0.4122], ["Br", "1b", 0.9542, 0.5, 0.2581], ["Cl", "1a", 0.0708, 0, 0.6509], ["Cl", "1a", 0.5731, 0, 0.9336], ["Cl", "1b", 0.2693, 0.5, 0.0201], ["Cl", "1b", 0.7654, 0.5, 0.7393]], "relaxed_in": "r²SCAN+U (U = 1 eV on Ce and 1 eV on uranium)", "starting_structure": "a calculated one from the Open Quantum Materials Database"}, "values": {"is_altermagnet": false, "largest_spin_moment_within_a_sphere_μB": 2.77}, "ground_state": {"method": "r²SCAN+U", "program": "dft", "energy_above_hull_meV_per_atom": 0, "magnetic_order": "antiferromagnetic", "kind_of_order_is_decided_in_this_method": false}, "notes_on_the_results": {"notes": ["In the calculated order, U spins are opposed in all of the U–U pairs at 4.37 Å. In the calculated order, Ce spins are opposed in all of the Ce–Ce pairs at 4.37 Å. The real crystal's pattern can be another.", "It isn't an altermagnet, since a translation takes one spin's atoms to the other's, which makes the two spins' bands the same at every k-point. None of the orders that were searched is one.", "The remaining notes are on the crystal's structure and ground state.", "The magnetic order is undecided, since the lowest states are too close to rank with confidence.", "The gap depends on the order: in r²SCAN+U and on the same k-points, another state, with a net moment of 4.0 μB per formula unit, has a gap that is 0.06 eV narrower."]}}